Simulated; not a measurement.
{"formula": "Ni2TiSn", "space_group": "Fm-3m", "property": "relaxed structure and ground state", "method": {"name": "BEEF-vdW", "program": "VASP 6.6.1", "in_general": "The crystal is relaxed with density functional theory in VASP, a plane-wave PAW code, using BEEF-vdW, a nonlocal van der Waals functional that was trained on molecules, solids and surfaces, with spin. DFT starts from a learned potential's guess (PET-MAD or PET-OMat) where that lies near the starting structure, and from the starting structure too where the guess goes far. A few collinear magnetic orders are tried wherever a moment survives, and the relaxation keeps the starting symmetry unless such an order lowers it. All this is at 0 K, for perfectly ordered crystals, without zero-point energy, spin–orbit coupling or a Hubbard U. VASP gives the energies, forces and stresses, and our own optimiser moves the atoms and the cell, with the stress corrected for the finite cutoff."}, "structure": {"cell": {"a": 6.147}, "sites": [["Ni", "8c", 0.25, 0.25, 0.25], ["Ti", "4a", 0, 0, 0], ["Sn", "4b", 0.5, 0.5, 0.5]], "relaxed_in": "BEEF-vdW", "starting_structure": "a measured one from the Crystallography Open Database", "before_relaxation": {"space_group": "Fm-3m", "cell": {"a": 6.089}, "sites": [["Ni", "8c", 0.25, 0.25, 0.25], ["Ti", "4a", 0, 0, 0], ["Sn", "4b", 0.5, 0.5, 0.5]]}}, "values": {"volume_Å3_per_atom": 14.52, "density_g_per_cm3": 8.12, "formation_energy_eV_per_atom": -0.42, "band_gap_eV": 0.0, "magnetic_order": "none"}, "measured": ["Measured at an unlisted temperature: a = 6.089 Å (Jeitschko, Metallurgical Transactions 1, 3159, 1970; COD 1538588). The relaxed volume is 2.9% larger."], "notes_on_the_results": {"notes": ["Relaxed Ni₂TiSn: space group Fm-3m, 4 atoms in the primitive cell, 14.52 Å³ per atom, 8.12 g/cm³", "Neighbours: Ni has 4 Ti at 2.66 Å, 4 Sn at 2.66 Å and 6 Ni at 3.07 Å. Ti has 8 Ni at 2.66 Å and 6 Sn at 3.07 Å. Sn has 8 Ni at 2.66 Å and 6 Ti at 3.07 Å.", "Formation energy: −0.420 eV per atom, from ferromagnetic fcc Ni (space group Fm-3m), hcp Ti (space group P6_3/mmc) and grey Sn (space group Fd-3m).", "Magnetism: no moments. No lower state came from starting with parallel spins.", "Band gap (BEEF-vdW): none, so it is a metal. The density of states at the Fermi level, averaged over about 0.1 eV, is 0.65 per eV per atom."]}, "run_times": {"this_calculation": ["VASP, BEEF-vdW single point, 3 runs (4 atoms, light settings): from 15 s (432 k-points) to 26 s (432 k-points, spin-polarised) on 16 vCPUs, summing to 59 s.", "The learned potential PET-OMat, finite-difference Hessian to precondition DFT's relaxation, 2 runs (4 atoms): 8 s each on 4 vCPUs (Intel Xeon).", "VASP, BEEF-vdW relaxation, 2 runs (4 atoms, 3 steps): 64 s (7×7×7 k-mesh) and 4.8 min (12×12×12 k-mesh) on 16 vCPUs.", "VASP, BEEF-vdW single point with band energies (4 atoms, 9×9×9 k-mesh, bands at 72 k-points): 41 s on 16 vCPUs (AMD EPYC).", "Together these used 2.0 vCPU-hours."]}}